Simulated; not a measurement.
{"formula": "RbSnS3", "space_group": "P-1", "property": "relaxed structure and formation energy", "method": {"name": "r²SCAN+rVV10", "program": "dft"}, "notes": ["A learned potential took the relaxation's first steps, and DFT finished it. No distortion of lower symmetry was looked for, except any that an order of spins or orbitals brings, so the crystal may be unstable against one.", "The values with spin–orbit coupling rest on a further run, with no atom moved. All the others leave it out.", "The hull is built from a list of measured and predicted phases of these elements, in the same method. Most of those were relaxed by a learned potential and then loosely by DFT, which in a few left the potential's cell as it was.", "A label such as S1 counts that element's sites, in the structure's order.", "The formation energy is relative to bcc Rb, grey Sn and orthorhombic S₈.", "Our list of phases has no other structure of this formula, so none was compared.", "The gap in r²SCAN+rVV10 is typically 20 to 30% too narrow, by our tests."], "values": {"formation_energy_eV_per_atom": -0.84, "energy_above_hull_meV_per_atom": 9, "cohesive_energy_eV_per_atom": 3.54, "band_gap_eV": 1.81, "gap_is_direct": false, "least_direct_gap_eV": 2.07, "density_g_per_cm3": 3.56, "volume_Å3_per_atom": 28.05, "magnetic_order": "none", "formation_energy_with_spin_orbit_eV_per_atom": -0.837, "band_gap_with_spin_orbit_eV": 1.81, "least_direct_gap_with_spin_orbit_eV": 2.07, "dimensions_of_bonding": 3, "is_polar": false, "nearest_neighbours_Å": {"S–S": 2.1, "Sn–S": 2.41, "Rb–S": 3.35}, "neighbours": {"Rb": "8 S at 3.35 to 3.62 Å [2 more S at 4.26 to 4.30 Å]", "Sn": "5 S at 2.41 to 2.59 Å", "S1": "1 S at 2.10 Å, 1 Sn at 2.50 Å (S–S–Sn 104°) and 3 Rb (1 at 3.47, 1 at 3.56 and 1 at 3.62 Å)", "S2": "2 Sn at 2.43 and 2.56 Å (93° apart) and 3 Rb (1 at 3.35, 1 at 3.36 and 1 at 3.62 Å)", "S3": "2 Sn at 2.41 and 2.59 Å (88° apart) and 2 Rb at 3.36 and 3.56 Å"}, "shortest_distances_of_other_pairs_Å": {"Sn–Sn": 3.47}, "lowest_mixture_of_other_formulas": [{"formula": "Rb2Sn2S5", "space_group": "C2/c", "share_of_atoms": 0.6, "formation_energy_eV_per_atom": -0.938, "structure_is_by_analogy": true}, {"formula": "RbSnS4", "space_group": "P2_1/c", "share_of_atoms": 0.4, "formation_energy_eV_per_atom": -0.714, "structure_is_from": "the Materials Project"}], "energy_above_that_mixture_meV_per_atom": 9}, "structure": {"cell": {"a": 6.694, "b": 6.616, "c": 7.761, "alpha": 94.58, "beta": 115.9, "gamma": 109.68}, "sites": [["Rb", "2i", 0.2385, 0.1875, 0.3652], ["Sn", "2i", 0.2249, 0.5227, 0.9247], ["S", "2i", 0.1723, 0.6212, 0.6077], ["S", "2i", 0.2358, 0.6933, 0.2195], ["S", "2i", 0.3266, 0.205, 0.9451]], "relaxed_in": "r²SCAN+rVV10", "before_relaxation": {"source": "a calculated one, made by putting other elements into a structure from the Materials Project or the Crystallography Open Database and relaxing it with the learned potential PET-OMat", "space_group": "P-1", "cell": {"a": 6.784, "b": 7.605, "c": 7.651, "alpha": 103.41, "beta": 112.91, "gamma": 107.93}, "sites": [["Rb", "2i", 0.2324, 0.1815, 0.3566], ["Sn", "2i", 0.2213, 0.5115, 0.9259], ["S", "2i", 0.1769, 0.5969, 0.6195], ["S", "2i", 0.2285, 0.7113, 0.2301], ["S", "2i", 0.329, 0.2355, 0.9313]]}}, "notes_on_the_results": {"notes": ["Through its 5 S, Sn shares edges with 2 Sn. That count leaves out Rb.", "No moments survive from a start with parallel spins.", "The band gap is indirect, from the zone-boundary point k = (0.5, −0.5, 0) to the zone-boundary point k = (0, 0.5, 0). The least direct gap lies at the zone-boundary point k = (0, 0.5, 0). Here k is in the reciprocal axes of the conventional cell."], "on_the_method": {"known_error": "On compounds with a large volume per atom in our tests, it missed measured formation enthalpies by 0.06 eV per atom and volumes by 1.7% on average. Its competing phases and elements may have used any of our builds. Put on one zero, their energies agreed within 0.13 meV per atom in nine of ten, but about one magnetic run in fifty ended in another state."}}, "run_times": {"relaxation_and_ground_state": ["The learned potential PET-MAD, first guess at the structure, which DFT may not use (10 atoms): 25 s on 4 vCPUs (AMD EPYC).", "r²SCAN+rVV10 single point, 3 runs (10 atoms): from 8 s (3×3×3 k-mesh) to 33 s (150 k-points) on 4 vCPUs, summing to 51 s.", "r²SCAN+rVV10 relaxation, 2 runs (10 atoms, 36 k-points): 14 s (2 steps) and 22 s (10 steps) on 4 vCPUs.", "r²SCAN+rVV10 single point with band energies, 3 runs (10 atoms, 36 k-points): from 5 s (bands at 15 k-points) to 46 s (bands at 46 k-points) on 4 vCPUs, summing to 64 s.", "r²SCAN+rVV10+SOC single point with band energies (10 atoms, 3×3×3 k-mesh, bands at 13 k-points): 9 s on 16 vCPUs (Intel Xeon).", "Together these used 14 vCPU-minutes."]}}